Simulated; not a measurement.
{"formula": "DyCu2In", "space_group": "Fm-3m", "property": "optical response and colour of a metal", "method": {"name": "r²SCAN", "program": "our DFT code", "known_error": "In our tests on 21 metals, its reflectance near 633 nm missed the measured one by 4 percentage points in the median, but by 19 to 28 in copper, TiN and AuAl₂, and in an earlier test by 38 in VN."}, "notes": ["The spectrum is that of independent particles, without local fields or spin–orbit coupling. The free electrons' damping isn't calculated, but taken as 0.1 eV. The transitions between bands are smeared by 0.1 eV, and their lifetimes, which would smooth peaks and dips, are left out.", "A reflectance is a flat surface's at normal incidence, and the colour is that of its mirror reflection in daylight. They and ε are means over polarisations. The film is free-standing and has that mean ε, and the sunlight is AM1.5G. The sphere is far smaller than the wavelength, and a value for a range is a mean over photon energy. The dip is the lowest clear local minimum from 390 to 750 nm, and its place is only rough.", "r²SCAN puts the filled d bands of Cu too high, so any transitions from them begin too low, in a true metal by some tenths of an eV. The 4f electrons of Dy are held in the core, so every transition from or to them is missing.", "The lowest plasmon is taken as the first energy at which ε₁ rises through zero with an ε₂ under 2, or under 5 if that zero is sharp. The strongest peak of energy loss can lie far higher. Over 8 eV ε₁ often grazes zero, so the plasmon can be many eV wide, and another zero could have counted. Its energy hasn't been tested against measurement.", "The remaining notes are on the crystal's structure and ground state.", "Dy is calculated as trivalent, with its 4f electrons held in the core, so their moment and levels are left out. Its PAW file is pslibrary's, regenerated with an added f projector that was set by agreement with VASP."], "structure": {"cell": {"a": 6.571}, "sites": [["Dy", "4a", 0, 0, 0], ["Cu", "8c", 0.25, 0.25, 0.25], ["In", "4b", 0.5, 0.5, 0.5]], "relaxed_in": "r²SCAN", "starting_structure": "a measured one from the Crystallography Open Database"}, "values": {"unscreened_plasma_energy_of_free_electrons_eV": 5.02, "lowest_plasmon_eV": 13.42, "interband_onset_eV": null, "reflectance_percent": {"450 nm": 42, "550 nm": 52, "633 nm": 47, "650 nm": 47}, "permittivity_at_633_nm": {"ε1": 2.5, "ε2": 15}, "dip_in_reflectance": {"wavelength_nm": 440, "reflectance_percent": 41}, "interband_ε2": {"0.5 eV": 16, "0.75 eV": 21, "1 eV": 27, "1.25 eV": 23, "1.5 eV": 19, "2 eV": 16, "3 eV": 13, "5 eV": 9.3}, "colour_CIELAB": {"L*": 76, "a*": -7, "b*": 7, "C*": 9}, "sunlight_absorbed_by_an_opaque_piece_percent": 45, "daylight_through_a_10_nm_film_percent": 26, "absorption_of_a_small_sphere_in_water_um2_per_um3": {"400 to 700 nm": 17, "700 to 1350 nm": 6.8}, "mean_interband_ε2_from_800_to_2500_nm": 22}, "ground_state": {"method": "r²SCAN", "program": "our DFT code", "energy_above_hull_meV_per_atom": 30, "magnetic_order_without_4f_moments": "none"}, "notes_on_the_results": {"notes": ["The mean ε₁ first rises through zero at 1.79 eV, but with an ε₂ of 16 that is too damped to count as a plasmon. The lowest zero that is sharp, or has little loss, is the plasmon at 13.42 eV.", "Up to 8 eV, the mean ε₂ of the transitions between bands has a local peak of 27 at 1.0 eV. It is already over 1 at 0.3 eV, the lowest energy that is looked at, so no onset is given. A clear window, in which it stays under 1 just above the plasmon, is looked for only where the plasmon lies under 5 eV.", "Between 0.5 and 5 eV, a small sphere of it in water absorbs with its most prominent peak at 2.68 eV, where its cross-section for each volume is 24 μm² per μm³ and ε is −0.41 + 11i. By 5 eV that cross-section has risen further, to 57. The sphere's plasmon needs ε₁ near −3.5 and a small ε₂."]}, "run_times": {"this_property": ["Our DFT code, r²SCAN single point with independent-particle optics (4 atoms, 1,024 k-points, 27 empty bands): 86 s on 4 vCPUs (AMD EPYC)."]}}